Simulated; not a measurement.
{"formula": "Y2Cu3Au", "space_group": "Imm2", "property": "orbital make-up of the electronic states", "method": {"name": "r²SCAN, with Löwdin's projections of the states", "program": "our DFT code", "known_error": "In our tests on 61 crystals, our DFT code and VASP agreed within 0.05 eV on a centre and 1 point on a share nine times in ten, but another choice of orbitals often changes a share by 10 to 60% of itself, and typically moves a centre by 0.1 eV, or by 0.3 for an early metal's d and 0.7 for a metal's p."}, "notes": ["Our DFT code projects the states on free atoms' orbitals, made orthogonal by Löwdin's method, and our own script averages over energy, so counts and shares are approximate.", "A shell's centre is the mean energy of the middle 80% of its filled states, over all its element's atoms, and its marks are the means around their 10% and 90% points. Its count includes its share of the bonds, so a formally empty shell has one too.", "Energies are from the Fermi level, and states are counted down to −12 eV, or −17 for Y 4d. A shell may have gaps between its marks, so its centre is a mean and needn't be a level. Weight in a distant band can pull a mark far out, and the centre too.", "Densities of states are of both spins, and are converged to about 5%, except beside narrow peaks and in dips. Those at the Fermi level are averaged over about 0.1 eV, so beside a steep edge they take in its tail.", "The rest of the states lies in shells that aren't named, such as most elements' outer s, or in no orbital, as between the atoms. Most metals' empty p shells aren't projected on, so their neighbours' counts and shares take in part of that weight.", "The d shell of Y is wide enough to take in part of the neighbours' states, so its weight in the filled states and at the Fermi level can be too high.", "These states are calculated without spin–orbit coupling, which would split Au 5d."], "structure": {"cell": {"a": 3.842, "b": 3.889, "c": 15.692}, "sites": [["Y", "2a", 0, 0, 0], ["Y", "2b", 0, 0.5, 0.2603], ["Cu", "2a", 0, 0, 0.4239], ["Cu", "2a", 0, 0, 0.5759], ["Cu", "2b", 0, 0.5, 0.8401], ["Au", "2b", 0, 0.5, 0.6757]], "relaxed_in": "r²SCAN", "starting_structure": "a calculated one from the Alexandria database"}, "values": {"filled_shells": {"Y 4d": {"electrons_per_atom": 2.1, "centre_eV": -2.49, "lower_mark_eV": -5.5, "upper_mark_eV": -0.3}, "Cu 3d": {"electrons_per_atom": 9.7, "centre_eV": -3.25, "lower_mark_eV": -4.2, "upper_mark_eV": -2.3}, "Au 5d": {"electrons_per_atom": 9.6, "centre_eV": -5.34, "lower_mark_eV": -6.0, "upper_mark_eV": -3.6}}, "states_at_the_fermi_level_per_eV_per_atom": 0.5, "mean_states_per_eV_per_atom_in_ranges_from_the_fermi_level": {"−1.5 to 0 eV": 0.42, "−0.3 to 0 eV": 0.47, "0 to 0.3 eV": 0.56, "0 to 1.5 eV": 0.76}, "shares_at_the_fermi_level_percent": {"Y 4d": 54, "Cu 3d": 7, "Au 5d": 2, "the rest": 37}, "states_at_the_fermi_level_per_eV_per_atom_of_its_element": {"Y 4d": 0.82, "Cu 3d": 0.075, "Au 5d": 0.058}}, "ground_state": {"method": "r²SCAN", "program": "our DFT code", "energy_above_hull_meV_per_atom": 78, "magnetic_order": "none"}, "notes_on_the_results": {"notes": ["Within 1.5 eV of the Fermi level the density of states, per eV and atom and averaged over about 0.1 eV, is highest (0.95) at +1.00 eV. Within 1.5 eV of the Fermi level it is lowest (0.32) at −1.20 eV."]}, "run_times": {"this_property": ["Our DFT code, r²SCAN single point with density of states (6 atoms, 10×10×10 k-mesh, 18×18×18 k-mesh for the density of states): 81 s on 16 vCPUs (Intel Xeon)."]}}